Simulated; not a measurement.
{"material": "amorphous C₇₃H₁₄Si₁₃ at 2.051 g/cm³", "nominal_atomic_percent": {"C": 73.0, "H": 14.0, "Si": 13.0}, "how_its_cells_were_made": "Learned potentials (NEPs) cooled 6 melts of about 114 atoms (starting temperature 4000 K) at 35 to 140 K/ps, at the stated density. Of several coolings of each, the amorphous one of lowest energy was annealed by the learned potential PET-MAD. The amorphous ones were 5 from NEP89. VASP, in r²SCAN+rVV10 without spin, then relaxed each glass's atoms at 0 K. Springs hindered gas molecules from forming while it was hot. The density is an input. So fast a quench leaves far more dangling bonds than a real film has, and the composition may really crystallise or unmix.", "remarks": ["Some of these results are doubtful; see the notes after them."], "cell": "Number 1 of 5. One cell's values scatter about the glass's.", "atoms_in_the_cell": {"C": 83, "H": 16, "Si": 15}, "structure": {"method": "A learned potential's quench, last relaxed in r²SCAN+rVV10 by our DFT code.", "cubic_cell_side_angstrom": 10.511, "positions_angstrom": {"C": [[4.86, 8.5, 0.6], [4.32, 2.51, 5.23], [0.08, 6.5, 7.41], [6.69, 0.79, 6.87], [7.95, 6.19, 9.99], [3.98, 9.63, 6.94], [1.09, 7.32, 6.62], [8.34, 8.89, 0.53], [7.82, 2.17, 8.68], [0.49, 5.72, 3.09], [3.14, 2.66, 8.63], [4.87, 8.67, 6.47], [9.99, 3.11, 1.75], [8.72, 9.35, 9.72], [5.55, 2.52, 8.08], [0.4, 8.61, 10.2], [9.2, 5.44, 1.41], [7.27, 6.82, 7.0], [2.43, 7.23, 6.39], [4.47, 4.59, 8.06], [8.7, 6.44, 0.58], [6.89, 5.77, 3.81], [0.78, 2.62, 8.13], [2.4, 7.89, 0.49], [7.81, 4.84, 9.64], [0.61, 1.9, 9.41], [5.5, 5.6, 3.49], [3.69, 0.3, 6.04], [7.39, 6.93, 3.03], [5.12, 3.6, 4.78], [3.5, 9.45, 8.32], [9.92, 1.93, 10.14], [3.73, 7.71, 0.96], [1.56, 6.28, 2.23], [3.55, 6.56, 6.95], [10.09, 1.89, 1.11], [2.19, 9.33, 8.73], [5.53, 1.47, 7.16], [2.33, 3.52, 3.34], [2.88, 5.85, 2.48], [3.07, 1.76, 9.69], [8.72, 2.57, 9.67], [0.53, 8.65, 6.13], [6.77, 3.08, 8.46], [7.39, 4.74, 4.7], [3.91, 6.71, 1.99], [3.24, 4.64, 3.28], [4.45, 1.44, 6.18], [9.37, 8.57, 3.51], [4.6, 4.59, 3.85], [8.68, 4.7, 5.38], [1.63, 0.82, 0.95], [1.81, 8.69, 9.96], [2.03, 3.21, 7.92], [8.59, 3.84, 10.29], [5.15, 6.59, 2.57], [6.06, 8.43, 1.36], [9.31, 4.14, 0.98], [1.77, 1.47, 10.2], [6.49, 3.73, 5.11], [4.39, 3.25, 8.32], [10.2, 2.73, 7.15], [6.25, 7.42, 2.32], [0.23, 0.61, 1.51], [6.61, 10.5, 5.59], [4.8, 7.24, 6.97], [7.09, 9.29, 0.91], [3.38, 5.2, 7.41], [10.0, 9.16, 9.26], [5.97, 9.14, 5.56], [2.26, 4.39, 7.15], [7.3, 0.43, 4.5], [6.0, 6.46, 7.34], [0.07, 7.89, 0.83], [2.77, 0.26, 4.84], [9.58, 6.01, 2.74], [1.31, 7.29, 1.28], [9.08, 7.75, 1.17], [8.86, 7.41, 2.69], [7.84, 0.96, 7.8], [3.58, 0.34, 3.47], [6.83, 4.43, 8.74], [5.72, 5.33, 8.32]], "H": [[0.48, 5.61, 7.89], [6.03, 8.69, 4.57], [5.46, 5.94, 9.22], [6.75, 10.23, 0.46], [2.08, 8.36, 3.88], [2.78, 8.02, 5.75], [7.09, 10.43, 3.56], [9.04, 5.45, 3.5], [4.65, 0.2, 3.61], [10.29, 10.37, 0.84], [10.21, 7.12, 8.23], [9.33, 3.24, 7.58], [7.47, 6.97, 9.43], [1.5, 4.73, 6.46], [6.91, 2.99, 5.77], [0.7, 6.04, 4.13]], "Si": [[9.84, 3.29, 5.31], [9.0, 1.15, 4.64], [2.98, 2.03, 4.13], [3.25, 0.47, 1.7], [9.58, 0.91, 6.91], [4.93, 9.67, 9.6], [7.27, 9.76, 8.6], [7.49, 8.57, 6.59], [10.25, 10.23, 3.21], [4.67, 1.29, 0.1], [1.44, 9.48, 4.63], [8.95, 6.21, 6.39], [0.5, 9.68, 7.73], [0.53, 3.81, 3.22], [9.38, 8.28, 5.31]]}}, "density": {"method": "It's an input.", "g_per_cm3": 2.05}, "pressure": {"method": "The static pressure at that density, in r²SCAN+rVV10 by our DFT code.", "known_error": "It was within 1.5 GPa of VASP's in 19 films. It depends on the quench, and isn't a prediction of a deposited film's stress.", "gpa": 0.1}, "thermal_conductivity": {"method": "Calculated by the harmonic theory of Allen and Feldman, in r²SCAN+rVV10 without spin, by our plane-wave PAW DFT code. That relaxed the cell's atoms again at its volume, to 0.003 eV/Å, and found its force constants by perturbation theory, at 500 eV and the k-point (¼, ¼, ¼). They were interpolated to 4×4×4 wavevectors. The long-ranged forces of the Born charges are left out in this cell, where the filled and empty levels at that k-point, which may be a defect's, lie within 0.5 eV, and the levels there are smeared by 0.05 eV. A mode's diffusivity sums its couplings to the others by the heat flux, and we gave that sum's delta function a Gaussian's standard deviation of 2.2 meV, which is four spacings of the lower half of the modes. The modes have Bose–Einstein statistics, and the structure is frozen at every temperature. Anharmonicity, the long free paths of sound waves, any electrons' heat and a film's interfaces are left out.", "known_error": "It failed its check, and can read far too low. For 17 films of silicon nitride, silicon and carbon at room temperature, it gave a median 0.7 of the measured value, and 0.4 to 1.0 for eight in ten. It told them apart no better than one constant does. Hydrogenated silicon came out at a third of the measured value, and a bulk diamond-like carbon at under a tenth. Three carbon films read 0.8 to 1.5 at room temperature, and 0.4 to 0.9 at 100 K.", "cautions": ["Some of these results are doubtful; see the notes after them."], "at_300_k_w_per_m_k": 1.13, "along_x_y_and_z_at_300_k_w_per_m_k": [1.51, 1.01, 0.865], "by_temperature_w_per_m_k": {"100 K": 0.398, "150 K": 0.637, "200 K": 0.837, "250 K": 0.999, "300 K": 1.13, "400 K": 1.31, "500 K": 1.43, "600 K": 1.51}, "notes_on_the_results": {"cautions": ["In this cell, halving or doubling the Gaussian changes the value at 100 K by 12%."]}}, "notes_on_the_results": {"remarks": ["1 of the 6 melts ended with crystallites or stacked layers, and is left out."]}, "run_times": ["r²SCAN+rVV10 relaxation, perturbation theory and Allen–Feldman sums in our DFT code (114 atoms): 527 s on 16 vCPUs (AMD EPYC)."]}